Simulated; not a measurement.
{"step": "(CH3)2NNH2* → N(CH3)2* + NH2*", "covered_by": "CH2CHCH2*, 3 in the cell, or 3.0 a nm²", "face": "Rh(111)", "about": "Part of a network of reactions for the thermal atomic layer deposition of Rh on itself. The slab was cut from the crystal at rev-vdW-DF2's lattice (a = 3.811 Å), and is 6.6 Å thick, with its lowest 50% of atoms held. In rev-vdW-DF2's tests of this slab with Cl, CO and an adatom, a finer k-mesh than the energies' moved an energy of adsorption by up to 0.01 eV (0.6%), a wider cell (where the site was the same) by 0.04 eV (2.1%), and more held layers by 0.06 eV (3.0%), where the percentages are of those energies' mean size. The clean slab has no moment in rev-vdW-DF2, but r²SCAN+rVV10 has a magnetic state that is 3 meV an atom lower, which isn't used.", "method": "Plane-wave PAW DFT in our DFT code. rev-vdW-DF2 made the structures and vibrations, from starts that learned potentials proposed, and r²SCAN+rVV10, optB88-vdW and RPBE are single points on those structures. optB88-vdW is close kin to rev-vdW-DF2, so their agreement shows little. RPBE has no dispersion, so it binds large fragments too weakly, to the slab and to each other. A star marks what is adsorbed. Energies are electronic, with no zero-point energy unless they say so. PET-MAD ran with D3 dispersion. The slab is Rh64, with its lowest 32 atoms held, in a cell of 1.01 nm² by 25 Å, with a dipole correction. Its k-mesh is 2×2 shifted for structures and 3×3 shifted for energies, which are extrapolated from a Gaussian smearing of 0.2 eV. Each energy had a search for lower electronic states. rev-vdW-DF2's also tested for a magnet, and the other methods have spin only where it found one. In a bond or a structure the slab's atoms are marked (s) and the layer's (l), and z is from the slab's highest atom under the layer alone. Atoms count as bonded within 1.22 times the sum of their covalent radii plus 0.1 Å, and hollows of different stacking aren't told apart. Wavenumbers are with the slab held still, so by the reduced mass the stretch of a bond to one of its atoms is too low, by up to about half where that atom is much the lighter. The layer is held still too, so the stretch of a heavy atom's bond to one of its light atoms can be several times too low. The layer's copies are spectators, and whatever the equation names is added to them. Every structure has that same count, which stay whole on the slab but are arranged anew, and its energy is taken against the layer alone, as its own search arranged it, which needn't be the lowest way. What is added can squeeze the spectators into the rest of a small cell, which can cost more than on a wide face at this coverage. Only a metal atom that is added, bare or in a complex, may bond to spectators, and not if one of its ligands is their like. Any other bond to one counts as another species, and so as another step. Whether such a layer would form, or last at a process's temperature, isn't tested here. Each reactant and product is at its lowest found, in a cell of its own with the whole layer.", "the_layer_alone_in_rev-vdW-DF2": {"copies_by_their_bonds": {"C to 1 Rh (×3)": 3}}, "search": "The learned potential PET-MAD began 18 scans and 40 guesses with the bonds half made, tried tops in 64 further arrangements of the spectators, and refined the lowest. DFT tried 3 of its lowest paths, and a lower one may exist. Moves between sites, of the spectators too, are taken to be faster than the step.", "known_errors": ["Against 15 barriers of small molecules on Ru, Rh, Ir and NiAl, derived from measurements (three are those of functionals that match molecular beams, one of them RPBE), the mean absolute error was 0.41 eV (46% of the mean size) in rev-vdW-DF2, 0.50 (55%) in r²SCAN+rVV10, 0.35 (39%) in optB88-vdW and 0.16 (18%) in RPBE. On average rev-vdW-DF2 put the 7 from the gas 0.56 eV (77%) too low, the 5 splittings on the surface 0.29 eV (31%) too low and the 3 recombinations 0.28 eV (22%) too high. In rev-vdW-DF2, 29 differences between them of over 0.2 eV (0.87 on average) were 58% off, and 86% had the right sign. So rev-vdW-DF2 missed our pass mark (0.2 eV and 25%, with differences under 50% off and 85% right in sign). RPBE met it. Trends between faces are barely tested. No measured case had a halogen, a precursor or a large ligand, or was on Mo or a silicide.", "That check is of clean faces. Among spectators only two values were checked, water's binding among O on Ru and CO's barrier to burning among O on Rh (with 0.44 of a layer, against the measured 0.5), and the mean absolute error was 0.18 eV (20% of the mean size) in rev-vdW-DF2, 0.33 (37%) in r²SCAN+rVV10, 0.18 (21%) in optB88-vdW and 0.27 (30%) in RPBE. These are too few for a pass.", "A lower arrangement may exist. A fragment that is no step's reactant has seldom had such a start.", "Of 161 random states and tops on covered faces, a search twice as long from another seed found one lower by over 0.1 eV for 29 (18%), by 1.12 eV at most, and only a higher one for 25. It found one for 1 of the 2 that had none.", "In 14 random cases with no spin in the narrower cells, VASP's r²SCAN+rVV10 gave the saddles' heights over their two ends within 0.008 eV of this program's on average (1.0% of their mean size), and 0.04 eV at worst."], "outcome": "The top is a saddle that was converged on DFT's forces, with a negative curvature along its mode. DFT relaxations from its two sides gave the structures before and after it. Those could stop at 0.05 eV/Å, so either may be a shelf and no true minimum.", "top_above_the_reactants_eV": {"covered": {"rev-vdW-DF2": 0.46, "r²SCAN+rVV10": 0.54, "optB88-vdW": 0.42, "RPBE": 0.52, "range": "0.12 eV, 25% of their mean size (0.12 eV without RPBE)"}, "clean": {"rev-vdW-DF2": 0.38, "r²SCAN+rVV10": 0.48, "optB88-vdW": 0.33, "RPBE": 0.33}}, "top_above_the_free_molecule_eV": {"covered": {"rev-vdW-DF2": -0.48, "r²SCAN+rVV10": -0.7, "optB88-vdW": -0.57, "RPBE": 1.44, "range": "2.14 eV, 268% of their mean size (0.22 eV without RPBE)", "signs": "differ, but only by RPBE's"}, "clean": {"rev-vdW-DF2": -1.32, "r²SCAN+rVV10": -1.5, "optB88-vdW": -1.4, "RPBE": -0.03}}, "rise_of_the_top_from_the_clean_face_eV": {"rev-vdW-DF2": 0.84, "r²SCAN+rVV10": 0.8, "optB88-vdW": 0.82, "RPBE": 1.47, "range": "0.67 eV, 68% of their mean size (0.04 eV without RPBE)", "signs": "agree"}, "rates": {"about": "By transition-state theory, at kT/h over the highest in free energy of the top and the two sides, with no tunnelling, diffusion or count of equivalent paths. Where two fragments meet, a constant is per site, and is to be multiplied by both coverages. The adsorbate's atoms vibrate harmonically on a rigid slab, with imaginary modes and those under 50 cm⁻¹ raised to that, which understates the entropy of what is loosely bound. They leave out the layer's own vibrations and the entropy of its arrangements. The products apart have no energy here, so no rise to them is counted.", "°C": [200, 300, 400], "forward": {"rev-vdW-DF2_zero_point_change_to_the_top_eV": -0.16, "rev-vdW-DF2_prefactor_over_the_top_at_300_°C_per_s": "1.8e+13", "log10_rate_constant_per_s": {"rev-vdW-DF2": [9.9, 10.6, 11.1], "r²SCAN+rVV10": [9.1, 9.9, 10.5], "optB88-vdW": [10.4, 11.0, 11.4], "RPBE": [9.3, 10.1, 10.7], "range": [1.3, 1.1, 0.9], "range_without_RPBE": [1.3, 1.1, 0.9]}}, "from_the_gas": {"about": "Of an ideal gas that is trapped at every collision, and then either leaves or takes this step, on 15 sites a nm². It assumes a free way to where the path begins, which may be a ready hole in the layer, so the real chance may be orders of magnitude lower.", "collisions_per_site_and_s_at_10_Pa": [10000.0, 9500.0, 8700.0], "log10_chance_per_collision_if_the_way_in_is_free": {"rev-vdW-DF2": [-0.1, -0.3, -0.7], "r²SCAN+rVV10": [0.0, 0.0, 0.0], "optB88-vdW": [0.0, -0.1, -0.3], "RPBE": [-19.6, -16.9, -15.0], "range": [19.6, 16.9, 15.0], "range_without_RPBE": [0.1, 0.3, 0.7]}}}, "in_rev-vdW-DF2": {"apart": {"(CH3)2NNH2*": "N to 1 Rh (×2)", "NH2*": "N to 2 Rh"}, "along_the_path": {"before": {"eV_against_the_top_on_the_structures_mesh": -0.44, "parting_N5–N10_Å": 1.48, "bonded": "N to 1 Rh (×2)"}, "top": {"eV_against_the_top_on_the_structures_mesh": 0.0, "parting_N5–N10_Å": 2.44, "bonded": "N to 1 Rh (×2)"}, "after": {"eV_against_the_top_on_the_structures_mesh": -0.1, "parting_N5–N10_Å": 2.83, "bonded": "N to 1 Rh (×2)"}}, "at_the_top": {"bonds_to_the_slab_Å": {"N5–Rh(s)": [1.98], "N10–Rh(s)": [1.93]}, "own_bonds_Å": {"C1–N5": 1.44, "N5–C6": 1.44}, "bader_charge_e": -0.36, "bader_charges_e": {"C1": 0.34, "N5": -0.85, "C6": 0.33, "N10": -0.9}, "work_function_eV": {"the_layer_alone": 4.13, "with_it": 3.71}, "wavenumbers_cm-1": "114i 103 143 176 181 217 232 268 277 317 342 459 504 513 647 910 1014 1036 1061 1168 1181 1359 1374 1388 1396 1418 1428 1449 2812 2856 2887 2900 2904 2952 3383 3501", "to_the_nearest_spectators_Å": ["H11–H(l) 1.82", "H2–H(l) 1.98", "N10–H(l) 2.25"], "structure_Å": "C1 0.00 0.00 2.83; H2 0.54 0.76 2.25; H3 0.73 -0.76 3.16; H4 -0.42 0.46 3.75; N5 -1.04 -0.57 2.00; C6 -2.04 -1.29 2.75; H7 -2.97 -1.37 2.15; H8 -1.72 -2.32 2.99; H9 -2.25 -0.78 3.71; N10 -2.30 1.51 1.85; H11 -1.63 1.93 2.50; H12 -2.99 0.95 2.34; Rh(s) -0.89 -0.66 0.03; Rh(s) -2.23 1.68 -0.07; H(l) -1.15 3.69 2.48; H(l) 2.52 0.87 2.37; H(l) -4.10 2.77 2.34"}}, "notes": ["In RPBE the reactant lies above the free molecule at this structure, so barriers and rates from that state mean little there."], "doubts": ["The barrier to getting through the layer from the gas has no estimate here, and may be what limits this step."], "run_times": ["a search for a fragment's layers with the learned potential PET-MAD (136 atoms): 3,012 s on 16 vCPUs (AMD EPYC).", "anneals by molecular dynamics, and relaxations with a learned potential, and not DFT (88 atoms): 107 s on one shared H100.", "relaxations with a learned potential, and not DFT (88 atoms): 1 s on one shared H100.", "rev-vdW-DF2 relaxation of a slab in our DFT code, 4 runs (88 atoms): 83 to 105 s each on 16 vCPUs (AMD EPYC).", "rev-vdW-DF2 single point on a slab in our DFT code, with a search for lower electronic states, 3 runs (88 to 100 atoms): 38 to 457 s each on 16 vCPUs (AMD EPYC, Intel Xeon).", "a search for a fragment's poses with the learned potential PET-MAD (76 atoms): 372 s on 16 vCPUs (AMD EPYC).", "a search for a step's saddles with the learned potential PET-MAD, 2 runs (76 to 100 atoms): 1,010 to 1,778 s each on 16 vCPUs (AMD EPYC).", "a search for a fragment's poses among spectators with the learned potential PET-MAD (100 atoms): 539 s on 16 vCPUs (Intel Xeon).", "rev-vdW-DF2 search for a saddle and its ends in our DFT code, with the learned potential PET-MAD choosing the steps (100 atoms): 1,318 s on 16 vCPUs (AMD EPYC).", "r²SCAN+rVV10 single point on a slab in our DFT code, with a search for lower electronic states, 2 runs (88 to 100 atoms): 129 to 181 s each on 16 vCPUs (AMD EPYC).", "optB88-vdW single point on a slab in our DFT code, with a search for lower electronic states, 2 runs (88 to 100 atoms): 55 to 88 s each on 16 vCPUs (AMD EPYC, Intel Xeon).", "RPBE single point on a slab in our DFT code, with a search for lower electronic states, 2 runs (88 to 100 atoms): 44 to 148 s each on 16 vCPUs (AMD EPYC, Intel Xeon).", "rev-vdW-DF2 force constants of an adsorbate by finite differences in our DFT code, 2 runs (100 atoms): 1,000 to 2,187 s each on 16 vCPUs (Intel Xeon)."]}